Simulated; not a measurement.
{"formula": "CaBe2(PO4)2", "space_group": "P2_1/c", "property": "relaxed structure and formation energy", "method": {"name": "r²SCAN", "program": "dft", "known_error": "On oxides and halides in our tests, it missed measured formation enthalpies by 0.07 eV per atom and volumes by 1% on average. Its competing phases and elements may have used any of our builds. Put on one zero, their energies agreed within 0.13 meV per atom in nine of ten, but about one magnetic run in fifty ended in another state."}, "notes": ["A learned potential took the relaxation's first steps, and DFT finished it. No distortion of lower symmetry was looked for, except any that an order of spins or orbitals brings, so the crystal may be unstable against one.", "The hull is built from a list of measured and predicted phases of these elements, in the same method. Most of those were relaxed by a learned potential and then loosely by DFT, which in a few left the potential's cell as it was.", "A label such as Be1 counts that element's sites, in the structure's order.", "The formation energy is relative to fcc Ca, hcp Be, black P (measured enthalpies usually start from red P or else from white P, which lies higher) and O₂ molecules.", "Our list of phases has no other structure of this formula, so none was compared.", "The gap in r²SCAN is typically 20 to 30% too narrow, by our tests."], "values": {"formation_energy_eV_per_atom": -2.91, "energy_above_hull_meV_per_atom": 0, "cohesive_energy_eV_per_atom": 5.92, "band_gap_eV": 6.68, "gap_is_direct": true, "least_direct_gap_eV": 6.68, "density_g_per_cm3": 2.9, "volume_Å3_per_atom": 10.94, "magnetic_order": "none", "dimensions_of_bonding": 3, "is_polar": false, "nearest_neighbours_Å": {"P–O": 1.51, "Be–O": 1.59, "Ca–O": 2.41}, "neighbours": {"Ca": "7 O at 2.41 to 2.57 Å [1 more O at 3.10 Å]", "Be1 and Be2": "4 O at 1.59 to 1.64 Å [BeO₄ tetrahedron, angles 103 to 115°]", "P1 and P2": "4 O at 1.51 to 1.55 Å", "O1, O2, O3, O5, O6, O7 and O8": "1 P at 1.53 to 1.55 Å, 1 Be at 1.61 to 1.64 Å and 1 Ca at 2.41 to 2.57 Å", "O4": "1 P at 1.51 Å and 1 Be at 1.59 Å"}, "shortest_distances_of_other_pairs_Å": {"Ca–Be": 3.1, "Be–Be": 3.71}, "lowest_mixture_of_other_formulas": [{"formula": "Be3(PO4)2", "space_group": "C2/c", "share_of_atoms": 0.5, "formation_energy_eV_per_atom": -2.707, "structure_is_by_analogy": true}, {"formula": "Ca2P2O7", "space_group": "P4_1", "share_of_atoms": 0.423, "formation_energy_eV_per_atom": -3.003}, {"formula": "BeO", "space_group": "P6_3mc", "share_of_atoms": 0.077, "formation_energy_eV_per_atom": -2.978, "structure_is_from": "the Materials Project"}], "energy_above_that_mixture_meV_per_atom": -57}, "measured": ["Measured at an unlisted temperature: a = 7.798 Å, b = 8.782 Å, c = 8.299 Å and β = 90.50° (Lindbloom et al., American Mineralogist 59, 1267, 1974; COD 9000420). The relaxed volume is 0.1% larger. In the measured cell, the relaxed fractional coordinates put every atom within 0.02 Å of its measured place.", "Measured: density 2.88 g/cm³ (hurlbutite, X-ray cell).", "Measured: density 2.877 g/cm³ (hurlbutite).", "Measured: density 2.877 g/cm³ (hurlbutite, single crystal, measured specific gravity).", "Measured: volume 10.93 Å³/atom (diffraction).", "Measured: volume 10.96 Å³/atom (diffraction)."], "structure": {"cell": {"a": 7.798, "b": 8.796, "c": 8.296, "beta": 90.42}, "sites": [["Ca", "4e", 0.244, 0.086, 0.3856], ["Be", "4e", 0.0698, 0.0781, 0.7667], ["Be", "4e", 0.4292, 0.6946, 0.4447], ["P", "4e", 0.0609, 0.6974, 0.4412], ["P", "4e", 0.4395, 0.0822, 0.7619], ["O", "4e", 0.0031, 0.0887, 0.1926], ["O", "4e", 0.0569, 0.637, 0.8779], ["O", "4e", 0.0688, 0.1902, 0.92], ["O", "4e", 0.2392, 0.6541, 0.4987], ["O", "4e", 0.2589, 0.079, 0.6838], ["O", "4e", 0.4359, 0.193, 0.9039], ["O", "4e", 0.4364, 0.633, 0.8717], ["O", "4e", 0.4951, 0.0746, 0.188]], "relaxed_in": "r²SCAN", "before_relaxation": {"source": "a measured one from the Crystallography Open Database", "space_group": "P2_1/c", "cell": {"a": 7.798, "b": 8.782, "c": 8.299, "beta": 90.5}, "sites": [["Ca", "4e", 0.244, 0.0863, 0.3869], ["Be", "4e", 0.0707, 0.0785, 0.768], ["Be", "4e", 0.4302, 0.6949, 0.4434], ["P", "4e", 0.0606, 0.6976, 0.4412], ["P", "4e", 0.4395, 0.0823, 0.7626], ["O", "4e", 0.0028, 0.0888, 0.1928], ["O", "4e", 0.055, 0.6366, 0.8776], ["O", "4e", 0.0675, 0.1904, 0.9215], ["O", "4e", 0.2388, 0.6553, 0.4999], ["O", "4e", 0.2591, 0.0801, 0.6854], ["O", "4e", 0.4371, 0.1935, 0.9034], ["O", "4e", 0.437, 0.6311, 0.8704], ["O", "4e", 0.4965, 0.0737, 0.1881]]}}, "notes_on_the_results": {"notes": ["Through its 7 O, Ca shares edges with 1 Be and 1 P, and corners with 5 Be and 5 P. Through its 4 O, Be1 shares an edge with 1 Ca, and corners with 2 Ca and 4 P. Through its 4 O, Be2 shares corners with 3 Ca and 4 P. Through its 4 O, P1 shares corners with 3 Ca and 4 Be. Through its 4 O, P2 shares an edge with 1 Ca, and corners with 2 Ca and 4 Be.", "The relaxed crystal is itself among the listed phases, one from the Materials Project, and the Materials Project or the COD lists a sample in its space group.", "No moments survive from a start with parallel spins.", "The band gap is direct, at Γ."]}, "run_times": {"relaxation_and_ground_state": ["The learned potential PET-MAD, first guess at the structure, which DFT may not use (52 atoms): 29 s on 4 vCPUs (AMD EPYC).", "r²SCAN single point, 2 runs (52 atoms): 16 s (3×3×3 k-mesh, spin-polarised) and 21 s (72 k-points) on 16 vCPUs (AMD EPYC).", "r²SCAN relaxation (52 atoms, 3×3×3 k-mesh, 5 steps): 18 s on 16 vCPUs (AMD EPYC).", "r²SCAN single point with band energies, 2 runs (52 atoms, 3×3×3 k-mesh): 15 s (bands at 11 k-points) and 30 s (bands at 50 k-points) on 16 vCPUs (AMD EPYC).", "Together these used 29 vCPU-minutes."]}}